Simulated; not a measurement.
{"series": "the passivants of one O vacancy (at O141, a vacancy of O) in a stack of GeO₂ on Ge(001), by the passivant", "what_changes": "the passivant", "about": "These values are gathered from the members' own records, and the series may have further members that aren't given here. A pair of members is compared in the methods that have both. The methods disagree on it if two put it in opposite orders, each by more than any stated margin, and it's otherwise too close to tell if one is within that margin. Signs are counted likewise. A percentage is null where the mean size is within the margin. Agreement between methods doesn't show that they're right.", "quantities": [{"quantity": "the binding energy against the free atoms or radicals, in eV, with the Fermi level at mid-gap in Ge", "methods_and_checks": ["Plane-wave PAW DFT, with waves that fade out about a cutoff of 510 eV and end at 561, the one k-point (¼, ¼, ¼) and 0.01 eV of Gaussian smearing. The meta-GGA r²SCAN and the screened hybrid HSE06 each relaxed all the atoms, at a fixed lattice. The learned potential PET-MAD proposed the forms. Each defect is in its lowest held charge, and a group such as OH is whole unless a note says otherwise. A layer's band edges are calculated apart, in the same functional on a k-mesh, and lined up by the potential at its inner atoms. They are the bulk material's, and lack a thin layer's confinement, though a monolayer's are those of the lone sheet. A crystal's have r²SCAN's shift from spin–orbit coupling, which nothing else has, and a glass's lie in the tails of its bands. Against 10 measured activation energies of H₂'s reaction with dangling bonds and of the H's loss, with zero-point terms, HSE06 was 0.35 eV off on average (16% of their size). That missed our marks, but beat predicting no change between like cases. The others' mean misses were: HISS 0.36 eV (17%), r²SCAN 0.39 eV (18%). At the Si and Ge of a channel, its barriers counted from H₂ in the gas were on average 0.33 eV too low (21%), and its energies to free an H atom 0.48 eV too high (18%). Some of the measured barriers count from H₂ dissolved in the oxide, which could move that first error by 0.1 eV (6%) either way. Those are all in Si, SiGe, SiC or SiO₂, and no other material's, passivant's or step's energy was checked. r²SCAN's anharmonic X–H stretches were on average 2.6% from 12 measured ones, some of them on free surfaces. That failed our check, as it did no better between like cases than predicting no change. Against 10 measured levels of dangling bonds at Si and SiC under SiO₂, HSE06 was 0.58 eV off on average (28% of the gap). That failed our check, as it did no better between like cases than predicting no change. On Si its +1/0 levels were on average 0.31 eV too low (28%), and its 0/−1 levels 0.13 eV too high (12%). On SiC those of a C adatom over a second-layer C, which may not be the measured centre, were 2.01 eV too high (62%). Against 46 measured levels of main-group defects in bulk crystals, placed in the middle of such stacks' channels, HSE06 gave a value for 43, and was 0.13 eV off on average (7% of the gap). That missed our marks, but beat predicting no change between like cases. Against 24 measured levels of transition metals placed likewise, HSE06 was 0.18 eV off on average (13% of the gap). That passed our check. Against 9 measured levels in insulators, which are less surely assigned, HSE06 gave a value for 7, and was 0.54 eV off on average (8% of the insulator's calculated gap), mostly too low. That missed our marks, but beat predicting no change between like cases. Against 36 measured valence offsets at insulators, HSE06 was 0.73 eV off on average (36% of their size), mostly too low. That missed our marks, but beat predicting no change between like cases. HSE06's isotropic hyperfine couplings were a median of 22% from 9 measured ones. That missed our marks, but beat predicting no change between like cases. For GeO₂ on Ge(001), the HSE06 barrier for holes from Ge into amorphous GeO₂, as a mean over its interfaces, is 0.64 eV (16%) under the median of 3 laboratories' measurements, which span 0.9 eV. "], "members": [{"member": "2 H", "note": "In HSE06's charge +2 the passivant has left the vacancy's neighbours, and bonds only to O192 and O105. That charge's energies and levels are those of the open vacancy with the passivant beside it. In HSE06's charge 0 the passivant has left the vacancy's neighbours, and bonds only to O145 and O147. That charge's energies and levels are those of the open vacancy with the passivant beside it. With the passivant: In HSE06's charge 0 the defect's rebonding has left Ge92 short of a bond, about 3 Å away and 0.7 Å into the Ge from interface 1, Ge(001) under GeO₂. A carrier on such an atom counts as staying at the defect, but the place given and the model of the images don't follow it there. ", "HSE06": 4.63, "HISS": 4.52, "r²SCAN": 4.76}, {"member": "H", "note": "At mid-gap HSE06 has the charge 0 when bare, and +1 with the passivant. In HSE06's charge +1 the passivant has left the vacancy's neighbours, and bonds only to O134. That charge's energies and levels are those of the open vacancy with the passivant beside it. In HSE06's charge 0 the passivant has left the vacancy's neighbours, and bonds only to O147. That charge's energies and levels are those of the open vacancy with the passivant beside it. In HSE06's charge −1 the passivant has left the vacancy's neighbours, and bonds only to O147. That charge's energies and levels are those of the open vacancy with the passivant beside it. With the passivant: In HSE06 these atoms have left their sites in the clean stack, by up to 1.8 Å: in charge 0 and −1, Ge126. The energies and levels of such a charge include that rearrangement. With the passivant: In HSE06's charge 0 and −1 one of the stack's own H atoms has left its bond (Ge91–H99), which makes another defect. Its energy and levels include that reaction.", "HSE06": 1.96, "HISS": 1.92, "r²SCAN": 2.01}], "agreement": {"margin": 0.05, "all methods": {"on_each_member's_sign": {"agree": 2, "disagree": 0}, "on_each_pair's_order": {"agree": 1, "disagree": 0}}, "HISS against HSE06": {"on_each_member's_sign": {"agree": 2, "disagree": 0}, "on_each_pair's_order": {"agree": 1, "disagree": 0}, "mean_difference": -0.075, "mean_absolute_difference_as_percent_of_the_mean_size": 2.3, "mean_absolute_difference_in_changes_between_members_as_percent_of_their_mean_size": 2.6}, "r²SCAN against HSE06": {"on_each_member's_sign": {"agree": 2, "disagree": 0}, "on_each_pair's_order": {"agree": 1, "disagree": 0}, "mean_difference": 0.09, "mean_absolute_difference_as_percent_of_the_mean_size": 2.7, "mean_absolute_difference_in_changes_between_members_as_percent_of_their_mean_size": 3.0}}}, {"quantity": "the energy that passivation takes up, in eV, with atoms exchanged with their elements and the Fermi level at mid-gap in Ge", "methods_and_checks": ["Plane-wave PAW DFT, with waves that fade out about a cutoff of 510 eV and end at 561, the one k-point (¼, ¼, ¼) and 0.01 eV of Gaussian smearing. The meta-GGA r²SCAN and the screened hybrid HSE06 each relaxed all the atoms, at a fixed lattice. The learned potential PET-MAD proposed the forms. Each defect is in its lowest held charge, and a group such as OH is whole unless a note says otherwise. A layer's band edges are calculated apart, in the same functional on a k-mesh, and lined up by the potential at its inner atoms. They are the bulk material's, and lack a thin layer's confinement, though a monolayer's are those of the lone sheet. A crystal's have r²SCAN's shift from spin–orbit coupling, which nothing else has, and a glass's lie in the tails of its bands. Against 10 measured activation energies of H₂'s reaction with dangling bonds and of the H's loss, with zero-point terms, HSE06 was 0.35 eV off on average (16% of their size). That missed our marks, but beat predicting no change between like cases. The others' mean misses were: HISS 0.36 eV (17%), r²SCAN 0.39 eV (18%). At the Si and Ge of a channel, its barriers counted from H₂ in the gas were on average 0.33 eV too low (21%), and its energies to free an H atom 0.48 eV too high (18%). Some of the measured barriers count from H₂ dissolved in the oxide, which could move that first error by 0.1 eV (6%) either way. Those are all in Si, SiGe, SiC or SiO₂, and no other material's, passivant's or step's energy was checked. r²SCAN's anharmonic X–H stretches were on average 2.6% from 12 measured ones, some of them on free surfaces. That failed our check, as it did no better between like cases than predicting no change. Against 10 measured levels of dangling bonds at Si and SiC under SiO₂, HSE06 was 0.58 eV off on average (28% of the gap). That failed our check, as it did no better between like cases than predicting no change. On Si its +1/0 levels were on average 0.31 eV too low (28%), and its 0/−1 levels 0.13 eV too high (12%). On SiC those of a C adatom over a second-layer C, which may not be the measured centre, were 2.01 eV too high (62%). Against 46 measured levels of main-group defects in bulk crystals, placed in the middle of such stacks' channels, HSE06 gave a value for 43, and was 0.13 eV off on average (7% of the gap). That missed our marks, but beat predicting no change between like cases. Against 24 measured levels of transition metals placed likewise, HSE06 was 0.18 eV off on average (13% of the gap). That passed our check. Against 9 measured levels in insulators, which are less surely assigned, HSE06 gave a value for 7, and was 0.54 eV off on average (8% of the insulator's calculated gap), mostly too low. That missed our marks, but beat predicting no change between like cases. Against 36 measured valence offsets at insulators, HSE06 was 0.73 eV off on average (36% of their size), mostly too low. That missed our marks, but beat predicting no change between like cases. HSE06's isotropic hyperfine couplings were a median of 22% from 9 measured ones. That missed our marks, but beat predicting no change between like cases. For GeO₂ on Ge(001), the HSE06 barrier for holes from Ge into amorphous GeO₂, as a mean over its interfaces, is 0.64 eV (16%) under the median of 3 laboratories' measurements, which span 0.9 eV. "], "members": [{"member": "2 H", "note": "In HSE06's charge +2 the passivant has left the vacancy's neighbours, and bonds only to O192 and O105. That charge's energies and levels are those of the open vacancy with the passivant beside it. In HSE06's charge 0 the passivant has left the vacancy's neighbours, and bonds only to O145 and O147. That charge's energies and levels are those of the open vacancy with the passivant beside it. With the passivant: In HSE06's charge 0 the defect's rebonding has left Ge92 short of a bond, about 3 Å away and 0.7 Å into the Ge from interface 1, Ge(001) under GeO₂. A carrier on such an atom counts as staying at the defect, but the place given and the model of the images don't follow it there. ", "HSE06": -0.1, "HISS": 0.01, "r²SCAN": -0.09}, {"member": "H", "note": "At mid-gap HSE06 has the charge 0 when bare, and +1 with the passivant. In HSE06's charge +1 the passivant has left the vacancy's neighbours, and bonds only to O134. That charge's energies and levels are those of the open vacancy with the passivant beside it. In HSE06's charge 0 the passivant has left the vacancy's neighbours, and bonds only to O147. That charge's energies and levels are those of the open vacancy with the passivant beside it. In HSE06's charge −1 the passivant has left the vacancy's neighbours, and bonds only to O147. That charge's energies and levels are those of the open vacancy with the passivant beside it. With the passivant: In HSE06 these atoms have left their sites in the clean stack, by up to 1.8 Å: in charge 0 and −1, Ge126. The energies and levels of such a charge include that rearrangement. With the passivant: In HSE06's charge 0 and −1 one of the stack's own H atoms has left its bond (Ge91–H99), which makes another defect. Its energy and levels include that reaction.", "HSE06": 0.31, "HISS": 0.34, "r²SCAN": 0.32}], "agreement": {"margin": 0.05, "all methods": {"on_each_member's_sign": {"agree": 1, "disagree": 0, "too_close_to_tell": 1}, "on_each_pair's_order": {"agree": 1, "disagree": 0}}, "HISS against HSE06": {"on_each_member's_sign": {"agree": 1, "disagree": 0, "too_close_to_tell": 1}, "on_each_pair's_order": {"agree": 1, "disagree": 0}, "mean_difference": 0.07, "mean_absolute_difference_as_percent_of_the_mean_size": 34.1, "mean_absolute_difference_in_changes_between_members_as_percent_of_their_mean_size": 19.5}, "r²SCAN against HSE06": {"on_each_member's_sign": {"agree": 2, "disagree": 0}, "on_each_pair's_order": {"agree": 1, "disagree": 0}, "mean_difference": 0.01, "mean_absolute_difference_as_percent_of_the_mean_size": 4.9, "mean_absolute_difference_in_changes_between_members_as_percent_of_their_mean_size": 0.0}}}, {"quantity": "the level +1/0 with the passivant, in eV over the valence edge of Ge", "methods_and_checks": ["Plane-wave PAW DFT, with waves that fade out about a cutoff of 510 eV and end at 561, the one k-point (¼, ¼, ¼) and 0.01 eV of Gaussian smearing. The meta-GGA r²SCAN and the screened hybrid HSE06 each relaxed all the atoms, at a fixed lattice. The learned potential PET-MAD proposed the forms. Each defect is in its lowest held charge, and a group such as OH is whole unless a note says otherwise. A layer's band edges are calculated apart, in the same functional on a k-mesh, and lined up by the potential at its inner atoms. They are the bulk material's, and lack a thin layer's confinement, though a monolayer's are those of the lone sheet. A crystal's have r²SCAN's shift from spin–orbit coupling, which nothing else has, and a glass's lie in the tails of its bands. Against 10 measured activation energies of H₂'s reaction with dangling bonds and of the H's loss, with zero-point terms, HSE06 was 0.35 eV off on average (16% of their size). That missed our marks, but beat predicting no change between like cases. The others' mean misses were: HISS 0.36 eV (17%), r²SCAN 0.39 eV (18%). At the Si and Ge of a channel, its barriers counted from H₂ in the gas were on average 0.33 eV too low (21%), and its energies to free an H atom 0.48 eV too high (18%). Some of the measured barriers count from H₂ dissolved in the oxide, which could move that first error by 0.1 eV (6%) either way. Those are all in Si, SiGe, SiC or SiO₂, and no other material's, passivant's or step's energy was checked. r²SCAN's anharmonic X–H stretches were on average 2.6% from 12 measured ones, some of them on free surfaces. That failed our check, as it did no better between like cases than predicting no change. Against 10 measured levels of dangling bonds at Si and SiC under SiO₂, HSE06 was 0.58 eV off on average (28% of the gap). That failed our check, as it did no better between like cases than predicting no change. On Si its +1/0 levels were on average 0.31 eV too low (28%), and its 0/−1 levels 0.13 eV too high (12%). On SiC those of a C adatom over a second-layer C, which may not be the measured centre, were 2.01 eV too high (62%). Against 46 measured levels of main-group defects in bulk crystals, placed in the middle of such stacks' channels, HSE06 gave a value for 43, and was 0.13 eV off on average (7% of the gap). That missed our marks, but beat predicting no change between like cases. Against 24 measured levels of transition metals placed likewise, HSE06 was 0.18 eV off on average (13% of the gap). That passed our check. Against 9 measured levels in insulators, which are less surely assigned, HSE06 gave a value for 7, and was 0.54 eV off on average (8% of the insulator's calculated gap), mostly too low. That missed our marks, but beat predicting no change between like cases. Against 36 measured valence offsets at insulators, HSE06 was 0.73 eV off on average (36% of their size), mostly too low. That missed our marks, but beat predicting no change between like cases. HSE06's isotropic hyperfine couplings were a median of 22% from 9 measured ones. That missed our marks, but beat predicting no change between like cases. For GeO₂ on Ge(001), the HSE06 barrier for holes from Ge into amorphous GeO₂, as a mean over its interfaces, is 0.64 eV (16%) under the median of 3 laboratories' measurements, which span 0.9 eV. "], "members": [{"member": "2 H", "note": "In HSE06 these two charges are never the lowest together. In HSE06's charge +2 the passivant has left the vacancy's neighbours, and bonds only to O192 and O105. That charge's energies and levels are those of the open vacancy with the passivant beside it. In HSE06's charge 0 the passivant has left the vacancy's neighbours, and bonds only to O145 and O147. That charge's energies and levels are those of the open vacancy with the passivant beside it. With the passivant: In HSE06's charge 0 the defect's rebonding has left Ge92 short of a bond, about 3 Å away and 0.7 Å into the Ge from interface 1, Ge(001) under GeO₂. A carrier on such an atom counts as staying at the defect, but the place given and the model of the images don't follow it there. ", "HSE06": -1.07, "HISS": -0.89, "TASK": -1.43, "r²SCAN": -1.11}, {"member": "H", "note": "In HSE06 these two charges are never the lowest together. In HSE06's charge +1 the passivant has left the vacancy's neighbours, and bonds only to O134. That charge's energies and levels are those of the open vacancy with the passivant beside it. In HSE06's charge 0 the passivant has left the vacancy's neighbours, and bonds only to O147. That charge's energies and levels are those of the open vacancy with the passivant beside it. In HSE06's charge −1 the passivant has left the vacancy's neighbours, and bonds only to O147. That charge's energies and levels are those of the open vacancy with the passivant beside it. With the passivant: In HSE06 these atoms have left their sites in the clean stack, by up to 1.8 Å: in charge 0 and −1, Ge126. The energies and levels of such a charge include that rearrangement. With the passivant: In HSE06's charge 0 and −1 one of the stack's own H atoms has left its bond (Ge91–H99), which makes another defect. Its energy and levels include that reaction.", "HSE06": 0.52, "HISS": 0.57, "TASK": -0.1, "r²SCAN": 0.22}], "agreement": {"margin": 0.05, "HISS against HSE06": {"on_each_member's_sign": {"agree": 2, "disagree": 0}, "on_each_pair's_order": {"agree": 1, "disagree": 0}, "mean_difference": 0.115, "mean_absolute_difference_as_percent_of_the_mean_size": 14.5, "mean_absolute_difference_in_changes_between_members_as_percent_of_their_mean_size": 8.2}, "TASK against HSE06": {"on_each_member's_sign": {"agree": 1, "disagree": 1}, "on_each_pair's_order": {"agree": 1, "disagree": 0}, "mean_difference": -0.49, "mean_absolute_difference_as_percent_of_the_mean_size": 61.6, "mean_absolute_difference_in_changes_between_members_as_percent_of_their_mean_size": 16.4}, "r²SCAN against HSE06": {"on_each_member's_sign": {"agree": 2, "disagree": 0}, "on_each_pair's_order": {"agree": 1, "disagree": 0}, "mean_difference": -0.17, "mean_absolute_difference_as_percent_of_the_mean_size": 21.4, "mean_absolute_difference_in_changes_between_members_as_percent_of_their_mean_size": 16.4}}}]}